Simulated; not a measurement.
{"formula": "Ti4Pt5Al", "space_group": "P4/mmm", "property": "Bader charges", "method": {"name": "r²SCAN, with Bader's analysis of the density", "program": "our DFT code", "known_error": "In our tests on over 100 crystals, our DFT code's and VASP's mean charges of an element differed by 0.01 e in the median, and by about 0.3 e at most, in perchlorates, where our DFT code's match a calculation with all the electrons."}, "notes": ["Sites are numbered by element in the order of the structure's list, and are given only where an element's atoms differ by 0.05 e or more.", "A Bader charge is not an oxidation state: in a salt it's usually smaller, and in an alloy it also counts how the atoms share the space.", "Our own script averages the atoms' charges, and gives any maximum of the density on a bond between two like atoms of a non-metal or metalloid to those atoms.", "Electrons between the atoms, as in an electride, count as an atom's unless the density has a maximum there.", "The values leave out spin–orbit coupling."], "caution": "The crystal's structure or ground state is in some doubt; see the notes after the results.", "structure": {"cell": {"a": 3.344, "c": 13.89}, "sites": [["Ti", "2g", 0, 0, 0.1003], ["Ti", "2g", 0, 0, 0.2978], ["Pt", "1c", 0.5, 0.5, 0], ["Pt", "2h", 0.5, 0.5, 0.2004], ["Pt", "2h", 0.5, 0.5, 0.4008], ["Al", "1b", 0, 0, 0.5]], "relaxed_in": "r²SCAN", "starting_structure": "a calculated one from the Alexandria database"}, "values": {"mean_charges_e": {"Ti": 1.47, "Pt": -1.53, "Al": 1.76}, "charges_of_unlike_sites_e": {"Ti1": 1.44, "Ti2": 1.51, "Pt1": -1.46, "Pt2": -1.46, "Pt3": -1.64}, "mean_basin_volumes_Å3": {"Ti": 9.6, "Pt": 22.0, "Al": 7.0}}, "ground_state": {"method": "r²SCAN", "program": "our DFT code", "energy_above_hull_meV_per_atom": 107, "magnetic_order": "antiferromagnetic"}, "notes_on_the_results": {"notes": ["The remaining notes are on the crystal's structure and ground state.", "DFT often gives a metal weak moments that the real one lacks, so this one's may not be real."]}, "run_times": {"this_property": ["Our DFT code, r²SCAN single point with Bader charges (10 atoms, 576 k-points, spin-polarised): 4.2 min on 4 vCPUs (Intel Xeon)."]}}